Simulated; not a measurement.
{"formula": "Y3Au2Al7", "space_group": "Cmmm", "property": "Bader charges", "method": {"name": "r²SCAN, with Bader's analysis of the density", "program": "our DFT code", "known_error": "In our tests on over 100 crystals, our DFT code's and VASP's mean charges of an element differed by 0.01 e in the median, and by about 0.3 e at most, in perchlorates, where our DFT code's match a calculation with all the electrons."}, "notes": ["Sites are numbered by element in the order of the structure's list, and are given only where an element's atoms differ by 0.05 e or more.", "A Bader charge is not an oxidation state: in a salt it's usually smaller, and in an alloy it also counts how the atoms share the space.", "Our own script averages the atoms' charges, and gives any maximum of the density on a bond between two like atoms of a non-metal or metalloid to those atoms.", "Electrons between the atoms, as in an electride, count as an atom's unless the density has a maximum there.", "The values leave out spin–orbit coupling."], "caution": "Some of these results are doubtful; see the notes after them.", "structure": {"cell": {"a": 4.262, "b": 26.843, "c": 4.229}, "sites": [["Y", "2a", 0, 0, 0], ["Y", "4j", 0, 0.3164, 0.5], ["Au", "4i", 0, 0.1326, 0], ["Al", "2c", 0.5, 0, 0.5], ["Al", "4i", 0, 0.2248, 0], ["Al", "4i", 0, 0.4193, 0], ["Al", "4j", 0, 0.0806, 0.5]], "relaxed_in": "r²SCAN", "starting_structure": "a calculated one from the Alexandria database"}, "values": {"mean_charges_e": {"Y": 1.56, "Au": -3.51, "Al": null}, "charges_of_unlike_sites_e": {"Y1": 1.31, "Y2": 1.68}, "mean_basin_volumes_Å3": {"Y": 16.6, "Au": 37.2, "Al": 16.0}, "electrons_outside_the_atoms_per_formula_unit": null}, "ground_state": {"method": "r²SCAN", "program": "our DFT code", "energy_above_hull_meV_per_atom": 52, "magnetic_order": "none"}, "notes_on_the_results": {"notes": ["The density has maxima away from the nuclei, whose 0.98 electrons per formula unit belong to no atom.", "Some are so faint that a small change of the density could remove them. Al has +0.47 e with them and about +0.33 without, so its charge is not settled.", "The basins leave out 2% of the cell, where the density is under 0.001 electrons per bohr³ or belongs to no atom.", "The remaining notes are on the crystal's structure and ground state.", "Another structure of this formula, one built by analogy with a form of Y₃Cu₂Al₇, in space group R-3m, lies 32 meV per atom below the crystal."]}, "run_times": {"this_property": ["Our DFT code, r²SCAN single point with Bader charges (12 atoms, 384 k-points): 20 s on 16 vCPUs (Intel Xeon)."]}}